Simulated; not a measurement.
{"formula": "Ca2PdBi2", "space_group": "C2/m", "property": "band gap", "method": {"name": "HSE06, without phonons or spin–orbit coupling, but for the values that name the coupling", "program": "dft", "known_error": "In our tests HSE06 closed several narrow gaps, of up to 0.3 eV, and an optical one of 0.75 eV. A zero can also be false where the real crystal has a lower symmetry."}, "structure": {"cell": {"a": 11.562, "b": 4.579, "c": 11.386, "beta": 115.45}, "sites": [["Ca", "4i", 0.0119, 0, 0.3416], ["Ca", "4i", 0.1736, 0, 0.1155], ["Pd", "4i", 0.3026, 0, 0.6686], ["Bi", "4i", 0.3392, 0, 0.4275], ["Bi", "4i", 0.4589, 0, 0.1215]], "relaxed_in": "r²SCAN+rVV10", "starting_structure": "a calculated one from the Alexandria database"}, "values": {"band_gap_eV": 0.0, "band_gap_with_spin_orbit_eV": 0.0}, "ground_state": {"method": "r²SCAN+rVV10", "program": "dft", "energy_above_hull_meV_per_atom": 55, "band_gap_eV": 0.0, "band_gap_with_spin_orbit_eV": 0.0, "magnetic_order": "none"}, "notes_on_the_results": {"notes": ["When HSE06 is made self-consistent with spin–orbit coupling, there is still no gap."]}, "run_times": {"this_property": ["HSE06 single point with band energies (10 atoms, 64 k-points, bands at 10 k-points): 34 s on 16 vCPUs (AMD EPYC).", "r²SCAN+SOC single point with band energies (10 atoms, 120 k-points, with a search for the band edges over many further k-points): 51 s on 16 vCPUs (AMD EPYC).", "HSE06+SOC single point with band energies (10 atoms, 64 k-points, bands at 4 k-points): 3.1 min on 32 vCPUs (AMD EPYC).", "r²SCAN single point (10 atoms, 40 k-points): 9 s on 4 vCPUs (Intel Xeon).", "r²SCAN single point (10 atoms, 384 k-points): 14 s on 16 vCPUs (AMD EPYC).", "r²SCAN single point with band energies (10 atoms, 200 k-points, bands at 254 k-points): 53 s on 16 vCPUs (AMD EPYC).", "Together these used 2.4 vCPU-hours."]}}